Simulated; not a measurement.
{"formula": "YOF", "space_group": "F-43m", "property": "surface energy and band edges", "of": {"face": "(3 3 1)", "terminations": ["O, with Y at 0.31 Å beneath it as cut", "F, with Y at 0.31 Å beneath it as cut"]}, "method": {"name": "r²SCAN on a slab", "program": "dft"}, "notes": ["The cut breaks 9.5 Y–F (2.33 Å) and 9.5 Y–O (2.33 Å) bonds per nm², for the two new faces together.", "The slab's two sides differ, so its energy and stress are their means, and any pair of numbers is in the order of the terminations.", "The slab is bare and stoichiometric. A learned potential (PET-OMat) chose its cut.", "The remaining notes are on the crystal's structure and ground state.", "The gap in r²SCAN is typically 20 to 30% too narrow, by our tests."], "caution": "Some of these results are doubtful; see the notes after them.", "structure": {"cell": {"a": 5.382}, "sites": [["Y", "4a", 0, 0, 0], ["O", "4c", 0.25, 0.25, 0.25], ["F", "4d", 0.75, 0.75, 0.75]], "relaxed_in": "r²SCAN", "starting_structure": "a calculated one from the Materials Project", "slab": {"atoms": 45, "thickness_A": 18.5, "surface_cell": {"a": 3.81, "b": 8.51, "gamma": 77.1}}}, "values": {"mean_surface_energy_J_per_m2": null, "ionisation_energy_eV": null, "electron_affinity_eV": null}, "ground_state": {"method": "r²SCAN", "program": "dft", "energy_above_hull_meV_per_atom": 47, "magnetic_order": "none"}, "notes_on_the_results": {"notes": ["As cut, the slab has an electric field inside, from a polar cut or from charge that passes between its sides, and it wasn't relaxed. Another termination of this face needn't have one. Such a field tilts a slab's levels, and makes its energy depend on its thickness. So its figures are unreliable, and none is given as a value.", "The remaining notes are on the crystal's structure and ground state.", "The crystal lies 47 meV per atom above another structure of this formula, a measured one (COD 2106385) in space group R-3m."], "on_the_method": {"known_error": "None applies, since it gives no value."}}, "run_times": {"this_property": ["The learned potential PET-OMat, first guess at the structure, which DFT may not use (3 atoms): 8 s on 4 vCPUs (AMD EPYC).", "The learned potential PET-OMat, screening and relaxations of candidate slabs, 5 runs (at most 128 atoms): from 19 s (1 face) to 2.5 min (7 faces) on 16 vCPUs, summing to 6.7 min.", "r²SCAN relaxation in a fixed cell, 6 runs (cell with vacuum): from 11 s (24 atoms, 15 k-points, 6 steps) to 63 s (90 atoms, 6 k-points, 7 steps) on 16 vCPUs (AMD EPYC), summing to 3.0 min.", "r²SCAN single point, 14 runs: from 6 s (3 atoms, 312 k-points) to 39 s (48 atoms, 8 k-points, cell with vacuum) on 4 vCPUs (AMD EPYC), summing to 3.9 min.", "r²SCAN single point, 16 runs: from 12 s (60 atoms, 4 k-points, cell with vacuum) to 5.4 min (84 atoms, 72 k-points, cell with vacuum) on 16 vCPUs (AMD EPYC), summing to 18 min.", "r²SCAN single point with band energies, 3 runs (cell with vacuum): from 26 s (33 atoms, 24 k-points, bands at 33 k-points) to 97 s (90 atoms, 6 k-points, bands at 17 k-points) on 16 vCPUs (AMD EPYC), summing to 3.1 min.", "r²SCAN single point with band energies, 2 runs (3 atoms, bands at 1 k-point): 4 s (5×5×5 k-mesh) and 4 s (6×6×6 k-mesh) on 4 vCPUs (AMD EPYC).", "HSE06 single point with band energies (3 atoms, 5×5×5 k-mesh, bands at 5 k-points): 7 s on 16 vCPUs (AMD EPYC).", "HSE06 single point, 3 runs (cell with vacuum): from 29 s (24 atoms, 12 k-points) to 1.8 min (48 atoms, 8 k-points) on 16 vCPUs (AMD EPYC), summing to 3.3 min.", "Together these used 9.4 vCPU-hours.", "These runs were for 7 cuts of its faces together."]}}